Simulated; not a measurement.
{"formula": "Ba6AuP", "space_group": "P-31c", "property": "Mössbauer parameters", "of": {"nucleus": "197Au"}, "method": {"name": "r²SCAN", "program": "dft", "known_error": "Those of linear gold(I) were 11 to 38% too small, and those of square-planar gold(III) up to 1.9 mm/s off, most of all where the measured one is near zero. These runs use the DFT code's usual PAW data, as the ground state did."}, "notes": ["The hyperfine field rests on the calculated magnetic order, leaves out its orbital and dipolar parts, which can be as large, and isn't given as a value. It has hardly been tested at this nucleus, and may be several times off.", "Spin–orbit coupling is left out, which can move the gradients at and beside Au. In our tests it moved some heavy elements' by next to nothing, and Bi's in Bi₂Se₃ by over half.", "The gradients are those of the magnetic state, whose order, uneven filling of the orbitals or slight distortion can give a site a gradient or an asymmetry that the structure's symmetry forbids.", "The line was fitted to shifts from −1.47 to +2.45 mm/s, so one outside that range may be further off.", "The remaining notes are on the crystal's structure and ground state.", "r²SCAN can give a metal moments that are too large, or that the real one lacks, and can choose the wrong order."], "caution": "The crystal's structure or ground state is in some doubt; see the notes after the results.", "values": {"sites": {"Au": {"isomer_shift_mm_per_s": null, "quadrupole_splitting_mm_per_s": -0.14, "Vzz_1e21_V_per_m2": -1.33, "asymmetry": 0, "Vzz_axis": "along c", "contact_hyperfine_field_T": null}}}, "structure": {"cell": {"a": 8.005, "c": 15.366}, "sites": [["Ba", "12i", 0.0046, 0.3229, 0.1237], ["Au", "2c", "1/3", "2/3", 0.25], ["P", "2b", 0, 0, 0]], "relaxed_in": "r²SCAN", "starting_structure": "a calculated one from the Alexandria database"}, "ground_state": {"method": "r²SCAN", "program": "dft", "energy_above_hull_meV_per_atom": null, "magnetic_order": "ferromagnetic", "kind_of_order_is_decided_in_this_method": false}, "notes_on_the_results": {"notes": ["The parameters are for atoms at rest. Velocities are for the γ ray of 77.3 keV. The splitting has the sign of eQVzz, for the ground level's tabulated quadrupole moment Q of +547 mb (Stone, IAEA, INDC(NDS)-0833, 2021).", "At Au the isomer shift comes out as +8.39 mm/s.", "At Au the calculation gives a contact hyperfine field of +68.8 T, counted as positive along the crystal's net spin moment.", "By Löwdin's projections in the DFT code, Au's d orbitals hold 9.69 electrons, and dxy + dx²−y² − (dxz + dyz)/2 − dz² is 0.00, with z along the axis of Vzz. These counts move charge from anions to cations, so they compare only between sites with like neighbours, and to about 0.03 electron. A positive imbalance makes Vzz more positive, but uneven p orbitals, which aren't counted, often outweigh it.", "The isomer shift is against a source in Pt, from the density at the nucleus by a straight line that is fitted to the measured shifts of 12 sites. It misses those by nearly a fifth of their range, so the shift isn't given as a value.", "The remaining notes are on the crystal's structure and ground state.", "The magnetic order is undecided, since no order with opposed spins was tried.", "We don't give the energy above the hull, which is in doubt."]}, "run_times": {"this_property": ["r²SCAN single point with electric field gradients (16 atoms, 320 k-points, spin-polarised): 2.4 min on 16 vCPUs (Intel Xeon).", "r²SCAN single point with electric field gradients on a coarser k-mesh as a check (16 atoms, 144 k-points, spin-polarised): 4.4 min on 4 vCPUs (Intel Xeon).", "r²SCAN single point (16 atoms, 144 k-points, spin-polarised): 9.0 min on 16 vCPUs (AMD EPYC).", "Together these used 3.3 vCPU-hours."]}}